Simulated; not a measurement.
{"formula": "Cs2RbInCl4", "space_group": "P2/m", "property": "effective masses", "method": {"name": "r²SCAN+rVV10 without spin–orbit coupling or phonons, as the bare bands' conductivity masses, averaged over each edge's carriers at 300 K", "program": "The DFT code and BoltzTraP2 26.3.1", "known_error": "In our tests against HSE06 with spin–orbit coupling, r²SCAN's mean masses were 8% off for the electrons of 12 semiconductors and 13% off for the holes of nine, which were mostly too light."}, "notes": ["A carrier's mass is the harmonic mean over directions.", "The distance to the next band is the least at one k-point, among the states within 0.1 eV of the edge.", "Coordinates of k are in the reciprocal axes of the conventional cell.", "The remaining notes are on the crystal's structure and ground state.", "The gap of a halide in r²SCAN+rVV10 is typically 25 to 35% too narrow, by our tests."], "values": {"electron_mass_mₑ": 0.72, "electron_masses_by_direction_mₑ": {"along b": 0.48, "at 4° from [101]": 0.58, "at 4° from [10−1]": 2.8}, "electron_density_of_states_mass_mₑ": 0.85, "effective_density_of_conduction_states_at_300_K_per_cm3": 2e+19, "conduction_bottom_at": "zone-boundary point k = (0, 0, 0.5)", "distance_to_the_next_conduction_band_eV": 0.73, "hole_mass_mₑ": 2.9, "hole_masses_by_direction_mₑ": {"along b": 2.2, "at 13° from a": 3.0, "at 13° from the normal to the ab plane": 4.0}, "hole_density_of_states_mass_mₑ": 3.0, "effective_density_of_valence_states_at_300_K_per_cm3": 1.3e+20, "valence_top_at": "zone-boundary point k = (0, 0.5, 0.5)", "distance_to_the_next_valence_band_eV": 1.63}, "structure": {"cell": {"a": 8.163, "b": 4.728, "c": 8.166, "beta": 109.49}, "sites": [["Cs", "1a", 0, 0, 0], ["Cs", "1e", 0.5, 0.5, 0], ["Rb", "1f", 0, 0.5, 0.5], ["In", "1g", 0.5, 0, 0.5], ["Cl", "2m", 0.2467, 0, 0.7299], ["Cl", "2n", 0.2596, 0.5, 0.2715]], "relaxed_in": "r²SCAN+rVV10", "starting_structure": "a calculated one from the Alexandria database"}, "ground_state": {"method": "r²SCAN+rVV10", "program": "dft", "energy_above_hull_meV_per_atom": 79, "magnetic_order": "none"}, "run_times": {"this_property": ["r²SCAN+rVV10 single point with band energies, 5 runs (8 atoms, 32 k-points): from 5 s (bands at 56 k-points) to 14 s (bands at 320 k-points) on 16 vCPUs (Intel Xeon), summing to 46 s.", "BoltzTraP2, band interpolation and Boltzmann transport (8 atoms, 2 bands, 550 irreducible k-points): 4 s on 4 vCPUs (Intel Xeon).", "Together these used 13 vCPU-minutes."]}}